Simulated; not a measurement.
{"formula": "Ag2CdO4", "space_group": "I4_1/a", "property": "Seebeck coefficient against doping and temperature", "of": {"carriers": "electrons"}, "method": {"name": "Boltzmann equation at a constant relaxation time, on HSE06's bands with spin–orbit coupling, as our own script fitted them to its levels and r²SCAN's", "program": "The DFT code and BoltzTraP2 26.3.1"}, "notes": ["BoltzTraP2 interpolated the bands from 137 k-points that symmetry leaves distinct, and misses further points near the edges by about 4 meV.", "Each mass is that of one parabolic band with as many electrons and the same conductivity or Seebeck coefficient.", "The values without an axis are for grains of all orientations side by side.", "While one sign of carrier conducts, the coefficient depends on how the relaxation time changes with energy, and not on its length. The second set of values has scattering in proportion to the density of states, which in doped crystals missed measurements by more, nearly always falling short, and sometimes had the wrong sign.", "The highest power factor is sought among the dopings of 10¹⁷ to 10²¹ per cm³ that give the coefficient the carriers' own sign, and leave the Fermi level within 0.5 eV of the gap.", "Doping only moves the Fermi level in the static crystal's bands, which is crude at 10²¹ per cm³. Phonon drag and polarons are left out, and whether the crystal can be so doped or so heated isn't calculated.", "The remaining notes are on the crystal's structure and ground state.", "The gap of an oxide of Zn, Cd, In or tetravalent Sn in r²SCAN is often half the real one."], "caution": "Some of these results are doubtful; see the notes after them.", "values": {"net_doping_per_cm3": [1e+18, 1e+19, 1e+20, 1e+21], "seebeck_coefficient_microvolt_per_K": {"300 K": [-571, -373, -184, -52], "600 K": [-657, -459, -264, -100], "900 K": [-709, -511, -314, -135]}, "seebeck_coefficient_with_scattering_by_density_of_states_microvolt_per_K": {"300 K": [-527, -331, -147, -26], "600 K": [-610, -412, -218, -56], "900 K": [-656, -458, -262, -84]}, "seebeck_coefficient_by_axis_microvolt_per_K": {"a": {"300 K": [-567, -369, -180, -47], "600 K": [-650, -452, -257, -92], "900 K": [-700, -501, -305, -125]}, "c": {"300 K": [-597, -399, -207, -70], "600 K": [-692, -493, -298, -129], "900 K": [-747, -549, -352, -167]}}, "conductivity_over_relaxation_time_1e18_per_ohm_m_s": {"300 K": [0.018, 0.17, 1.7, 16], "600 K": [0.017, 0.17, 1.6, 15], "900 K": [0.015, 0.15, 1.5, 14]}, "conductivity_over_relaxation_time_by_axis_1e18_per_ohm_m_s": {"a": {"300 K": [0.023, 0.23, 2.2, 18], "600 K": [0.021, 0.21, 2.0, 17], "900 K": [0.019, 0.19, 1.8, 16]}, "c": {"300 K": [0.0069, 0.07, 0.75, 9.8], "600 K": [0.0084, 0.084, 0.86, 10], "900 K": [0.0093, 0.093, 0.94, 10]}}, "fermi_level_above_the_conduction_band_bottom_eV": {"300 K": [-0.11, -0.05, 0.02, 0.19], "600 K": [-0.27, -0.15, -0.02, 0.17], "900 K": [-0.46, -0.28, -0.09, 0.15]}, "conductivity_mass_in_electron_masses": {"300 K": [1.6, 1.6, 1.6, 1.8], "600 K": [1.7, 1.7, 1.7, 1.9], "900 K": [1.8, 1.8, 1.8, 2.0]}, "seebeck_mass_in_electron_masses": {"300 K": [1.8, 1.8, 1.8, 1.8], "600 K": [1.8, 1.8, 1.8, 1.8], "900 K": [1.8, 1.8, 1.8, 1.8]}, "highest_power_factor_over_relaxation_time_1e10_W_per_m_K2_s": {"300 K": 6.1, "600 K": 16, "900 K": 26}, "doping_at_that_power_factor_per_cm3": {"300 K": 2e+20, "600 K": 5e+20, "900 K": 8e+20}, "seebeck_coefficient_at_that_power_factor_microvolt_per_K": {"300 K": -141, "600 K": -139, "900 K": -154}, "gap_of_these_bands_eV": 2.15}, "structure": {"origin_choice": 2, "cell": {"a": 5.874, "c": 10.033}, "sites": [["Ag", "8c", 0, 0, 0], ["Cd", "4b", 0, 0.25, 0.625], ["O", "16f", 0.1541, 0.0503, 0.8245]], "relaxed_in": "r²SCAN", "starting_structure": "a guess, made by putting other elements into another crystal's structure, and relaxing or resizing it with learned potentials"}, "ground_state": {"method": "r²SCAN", "program": "dft", "energy_above_hull_meV_per_atom": 0, "magnetic_order": "none"}, "notes_on_the_results": {"notes": ["The bands are r²SCAN's, corrected by a fit to HSE06's own levels at 48 k-points. Near the edges the fit misses a point that is left out of it by about 9 meV, on average.", "The bands have a gap of 2.15 eV, against a gap of 1.12 eV in r²SCAN with spin–orbit coupling.", "Within 0.3 eV of their bottom, the conduction bands have minima at Γ (one valley). Near the valence band's top the fit misses one of HSE06's own levels by 29 meV."], "on_the_method": {"known_error": "In our only tests with gaps over 1 eV in r²SCAN, on three oxides and TiCoSb, whose gaps reach 2.2 eV, it fell short of all 14 measured coefficients, typically by a third."}}, "run_times": {"this_property": ["r²SCAN+SOC single point with band energies, 5 runs (14 atoms, 4×4×4 k-mesh): from 9 s (bands at 4 k-points) to 36 s (bands at 74 k-points) on 16 vCPUs (AMD EPYC), summing to 93 s.", "Gaussian-process model of a hybrid's correction to the bands, 4 runs: 1 to 2 s each on 4 vCPUs (AMD EPYC), summing to 5 s.", "HSE06+SOC single point with band energies, 4 runs (14 atoms, 3×3×3 k-mesh, light settings): from 98 s to 2.8 min (both of those: bands at 9 k-points) on 16 vCPUs (AMD EPYC), summing to 8.4 min.", "BoltzTraP2, band interpolation and Boltzmann transport (14 atoms, 13 bands, 137 irreducible k-points): 6 s on 4 vCPUs (AMD EPYC).", "BoltzTraP2, band interpolation and search for valleys (14 atoms, 13 bands, 137 irreducible k-points): 2 s on 4 vCPUs (AMD EPYC).", "Together these used 2.7 vCPU-hours."]}}